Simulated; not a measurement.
{"material": "amorphous SiO₂/largely crystalline HfO₂ with an oxide layer of 50% La and 50% Na, at 10.9×10¹⁴ cations/cm²", "family": "thinner and thicker dipole layers between amorphous silica and largely crystalline hafnia", "design": {"dopant": "Na", "codopant": "La", "share": 50, "cations": 12}, "added_cations_1e14_per_cm2": {"La": 5.44, "Na": 5.44}, "method": "Learned potentials made this structure. NEP89 quenched the two films, and PET-MAD relaxed them, and then, with every mass set to 25 u, melted the middle of the stack at 5000 K, held it at 3200 K for 4.5 ps, cooled it to 1400 K in 9 ps and then to 100 K, and relaxed it. r²SCAN at 500 eV (PAW, Γ point, dipole correction) then relaxed it for up to 12 steps, towards 0.12 eV/Å. Atoms tagged 0 stayed where the potentials put them, and those tagged 2 moved as one body. The undoped stacks' and crystalline oxides' values were calculated beforehand in the DFT code, with the same PAW files. A threshold shift is the vacuum step of a blank, which is the same stack with a layer of HfO₂, less this stack's. The blank's layer has as many cations as this one. What HSE06 adds to the blank is taken from a blank with eight. No cell was tested for whether bonds still join the silica to the hafnia.", "check_against_measurements": "At this dose the method failed its check. With La, Al and Y, mean shifts from the blank were 0.37 V off, where predicting no shift gives 0.29, though the three came out in the measured order. From the stack with no layer, which wasn't the check's zero, they were 0.20 V off. The measured values were interpolated or scaled from other doses, and the other elements and quantities are unchecked at this one. Measured with La alone, in other stacks: −55 mV for each 10¹⁴/cm² (Suarez-Segovia et al., IEEE Electron Device Letters), and −0.35 V from a cap of unknown dose (Sato et al., VLSI Symposium 2008). No measured shift was compared for Na.", "limits": "There is no silicon channel, gate metal or fixed charge, and the layer was put at the interface by hand. The potentials have no explicit long-range electrostatics. PET-MAD's energies favour large dipoles more than r²SCAN's do, so it probably exaggerates differences between layers. The slab's free faces can set its gap. The melt's height is fixed by an assumed volume for each oxide, which the added thickness mostly repeats.", "note": "This is one small glass. Its step scatters from glass to glass by 0.6 to 1.2 V, depending on the layer, so only the mean of many is a prediction. A state's shares are as the DFT code divides it among the atoms, and another division would give other shares.", "zero_of_the_shifts": "The blank only adds HfO₂ to HfO₂, which should shift nothing, yet its vacuum step lies 0.41 ± 0.05 V from that of the stack with no layer, for an unknown cause. So the zero of these shifts is unsure by about that much, and those from the blank were mostly more negative than the measured ones.", "threshold_shift_of_all_cells_V": {"mean": -1.613, "standard_error": 0.081, "cells": 126, "mean_from_the_stack_with_no_layer": -1.198}, "r2SCAN": {"vacuum_step_hafnia_less_silica_eV": 2.263, "slab_gap_eV": 2.104, "highest_filled_state_shares": {"O": 0.96, "Si": 0.0, "Hf": 0.04, "La": 0.0, "Na": 0.0}, "lowest_empty_state_shares": {"O": 0.69, "Si": 0.28, "Hf": 0.0, "La": 0.01, "Na": 0.02}, "threshold_shift_V": -3.661, "largest_force_left_eV_per_angstrom": 0.487, "dopants": {"La": {"effective_coordination_number": 4.73, "oxygen_bond_angstrom": 2.394, "share_of_its_oxygens_on_Si": 0.29, "share_of_its_oxygens_on_Hf": 0.67}, "Na": {"effective_coordination_number": 4.35, "oxygen_bond_angstrom": 2.397, "share_of_its_oxygens_on_Si": 0.44, "share_of_its_oxygens_on_Hf": 0.56}}, "Si_O_Si_bridges": 45, "oxygens_on_one_Si": 6, "O_O_bonds": 0}, "structure_from_the_learned_potentials": {"cell_angstrom": [10.5, 10.5, 30.0], "elements": "O Si O O O Si Si Si Si O O Si O O Si O O Si O O O Si O O O O O Si Si Si O O O O O Si O Si O Si O O O Si Si O O O Si Si O O Si O Si O O O O O O Si O O Si O O O O O O Si Hf O O Hf O Hf O Hf O O Hf O Hf O O O O O Hf Hf Hf O O Hf O O O Hf O Hf O Hf O O O O Hf Hf Hf Hf O Hf O O O Hf O O O O O Hf O Hf O O O O Hf O O O O Hf O O O O O Hf O O La La O La O O O O O Na O O O O La Na Na Na Na O La Na La O", "tags": "000101101000011110101101111000110100010111000001100111101000011001010111222211211122221111112221221122221111221112222112212122111112211121222211111111111111111111111111", "positions_angstrom": [[9.705, 2.914, 5.245], [5.353, 4.503, 6.656], [2.316, 9.972, 5.77], [6.209, 3.361, 10.438], [0.91, 6.389, 7.585], [9.118, 6.206, 11.975], [5.423, 8.823, 10.787], [0.956, 6.766, 5.986], [1.557, 6.897, 12.95], [6.154, 0.969, 7.851], [7.594, 1.298, 5.683], [10.492, 2.656, 8.395], [0.578, 3.699, 7.3], [1.53, 7.444, 9.836], [4.792, 2.615, 10.794], [0.083, 6.765, 12.283], [1.942, 9.982, 10.241], [9.18, 1.547, 6.021], [5.266, 10.303, 10.164], [6.654, 5.392, 6.276], [1.153, 3.609, 11.672], [2.439, 8.496, 10.712], [1.204, 1.643, 8.773], [9.59, 9.973, 12.691], [8.048, 6.526, 13.098], [5.639, 8.6, 12.324], [9.183, 4.557, 11.899], [7.882, 5.614, 7.282], [3.874, 9.891, 6.306], [2.011, 6.292, 8.771], [2.162, 8.319, 12.312], [6.33, 5.987, 10.056], [5.508, 2.968, 6.139], [1.631, 6.642, 14.487], [10.183, 0.298, 5.672], [0.75, 9.684, 6.235], [4.953, 0.424, 5.603], [7.436, 7.069, 9.583], [9.308, 1.839, 7.62], [2.379, 4.536, 11.159], [9.864, 0.057, 10.024], [3.746, 3.739, 11.274], [0.666, 5.363, 5.163], [6.073, 1.426, 6.285], [3.725, 6.947, 6.468], [9.153, 5.271, 6.437], [5.13, 4.514, 8.277], [2.104, 4.927, 9.596], [10.099, 3.395, 11.269], [10.303, 4.247, 5.978], [4.221, 5.457, 6.011], [9.915, 3.403, 9.68], [0.835, 0.118, 9.247], [7.514, 0.57, 11.66], [6.313, 4.528, 9.364], [3.804, 10.355, 7.87], [9.734, 1.946, 11.872], [2.442, 7.147, 5.532], [4.506, 8.368, 6.231], [0.769, 9.697, 7.868], [0.193, 8.203, 5.769], [6.461, 1.261, 12.829], [6.755, 8.456, 9.885], [7.91, 7.113, 7.932], [4.909, 0.551, 8.82], [2.5, 5.768, 12.174], [7.689, 4.542, 8.503], [4.246, 1.917, 9.447], [3.37, 6.848, 8.065], [3.971, 8.162, 10.378], [8.797, 6.818, 10.445], [9.147, 0.422, 11.508], [1.124, 6.603, 24.398], [1.115, 2.601, 22.83], [1.123, 5.126, 23.015], [4.622, 1.349, 24.411], [7.638, 8.725, 18.826], [2.968, 10.384, 19.782], [2.873, 5.452, 24.831], [8.334, 9.419, 17.039], [2.668, 3.525, 18.665], [4.744, 5.025, 19.362], [6.371, 4.012, 23.304], [6.373, 0.201, 24.837], [1.12, 1.346, 24.41], [8.119, 10.379, 23.016], [6.821, 0.32, 17.508], [4.647, 9.393, 18.784], [2.672, 8.87, 21.118], [1.43, 0.922, 20.45], [4.435, 4.322, 17.526], [4.754, 3.25, 20.394], [8.122, 6.602, 24.401], [4.618, 7.85, 22.823], [1.122, 10.381, 23.009], [10.048, 0.856, 19.82], [2.87, 2.643, 24.785], [8.117, 2.602, 22.825], [8.671, 3.266, 15.66], [1.259, 4.012, 20.14], [6.374, 7.892, 24.778], [8.121, 1.35, 24.409], [4.622, 10.377, 23.022], [2.872, 4.01, 23.309], [9.932, 9.337, 20.93], [6.967, 6.554, 20.448], [1.517, 8.749, 18.801], [8.015, 1.201, 19.828], [6.371, 9.264, 23.306], [9.871, 9.267, 23.295], [1.676, 2.589, 17.165], [1.204, 9.816, 16.984], [6.164, 4.681, 16.48], [4.622, 6.597, 24.406], [2.865, 7.895, 24.776], [9.864, 2.646, 24.787], [8.117, 7.852, 22.816], [0.945, 7.787, 20.56], [7.014, 8.13, 16.035], [9.873, 5.457, 24.829], [4.621, 5.126, 23.016], [4.593, 1.09, 20.251], [9.872, 7.897, 24.766], [6.269, 0.056, 19.506], [4.618, 2.598, 22.826], [2.87, 9.263, 23.301], [9.889, 0.08, 18.029], [2.937, 3.871, 21.202], [1.374, 5.964, 19.631], [6.515, 9.396, 21.146], [8.086, 8.143, 20.693], [9.873, 0.202, 24.826], [6.372, 5.45, 24.829], [8.34, 4.636, 18.769], [3.542, 6.096, 16.914], [8.213, 4.994, 20.652], [2.867, 0.2, 24.83], [9.588, 6.748, 20.646], [8.121, 5.129, 23.013], [1.124, 7.851, 22.812], [6.368, 2.643, 24.78], [9.87, 4.014, 23.31], [6.489, 3.885, 21.16], [0.945, 4.252, 16.338], [1.195, 6.405, 16.941], [7.549, 8.879, 13.784], [3.462, 3.006, 16.222], [7.299, 4.527, 14.561], [6.014, 0.198, 13.934], [8.551, 10.406, 15.295], [2.802, 8.99, 16.051], [5.505, 2.721, 18.474], [10.2, 8.384, 16.624], [3.888, 9.63, 13.646], [9.958, 4.018, 21.151], [7.22, 2.547, 13.409], [5.068, 1.684, 12.06], [0.166, 2.628, 18.821], [7.804, 2.705, 17.814], [2.608, 4.526, 14.697], [4.647, 1.149, 16.854], [10.0, 7.972, 8.754], [7.207, 6.339, 18.0], [2.473, 0.671, 17.924], [4.67, 8.109, 16.964], [4.724, 6.705, 20.914], [9.671, 1.584, 14.51], [0.924, 1.062, 15.869]]}, "structure_after_r2SCAN": {"cell_angstrom": [10.5, 10.5, 30.0], "elements": "O Si O O O Si Si Si Si O O Si O O Si O O Si O O O Si O O O O O Si Si Si O O O O O Si O Si O Si O O O Si Si O O O Si Si O O Si O Si O O O O O O Si O O Si O O O O O O Si Hf O O Hf O Hf O Hf O O Hf O Hf O O O O O Hf Hf Hf O O Hf O O O Hf O Hf O Hf O O O O Hf Hf Hf Hf O Hf O O O Hf O O O O O Hf O Hf O O O O Hf O O O O Hf O O O O O Hf O O La La O La O O O O O Na O O O O La Na Na Na Na O La Na La O", "tags": "000101101000011110101101111000110100010111000001100111101000011001010111222211211122221111112221221122221111221112222112212122111112211121222211111111111111111111111111", "positions_angstrom": [[9.705, 2.914, 5.245], [5.353, 4.503, 6.656], [2.316, 9.972, 5.77], [6.216, 3.26, 10.36], [0.91, 6.389, 7.585], [9.278, 6.204, 11.911], [5.512, 8.9, 10.881], [0.956, 6.766, 5.986], [1.723, 6.85, 12.956], [6.154, 0.969, 7.851], [7.594, 1.298, 5.683], [10.492, 2.656, 8.395], [0.578, 3.699, 7.3], [1.602, 7.463, 9.83], [4.827, 2.526, 10.837], [0.282, 6.624, 12.204], [1.947, 9.98, 10.241], [9.18, 1.547, 6.021], [5.43, 10.306, 10.093], [6.654, 5.392, 6.276], [1.232, 3.683, 11.679], [2.486, 8.509, 10.76], [1.204, 1.643, 8.773], [9.653, 9.669, 12.257], [8.22, 6.661, 12.986], [5.768, 8.886, 12.423], [9.254, 4.539, 11.898], [7.882, 5.614, 7.282], [3.874, 9.891, 6.306], [2.011, 6.292, 8.771], [2.19, 8.327, 12.338], [6.359, 5.936, 10.079], [5.508, 2.968, 6.139], [1.825, 6.481, 14.462], [10.183, 0.298, 5.672], [0.75, 9.684, 6.235], [4.953, 0.424, 5.603], [7.478, 7.018, 9.621], [9.308, 1.839, 7.62], [2.486, 4.561, 11.15], [9.85, 0.172, 9.883], [3.804, 3.678, 11.282], [0.666, 5.363, 5.163], [6.073, 1.426, 6.285], [3.725, 6.947, 6.468], [9.153, 5.271, 6.437], [5.13, 4.514, 8.277], [2.162, 4.915, 9.571], [10.189, 3.374, 11.297], [10.303, 4.247, 5.978], [4.221, 5.457, 6.011], [9.942, 3.382, 9.702], [0.856, 0.13, 9.244], [7.674, 0.84, 11.662], [6.317, 4.488, 9.374], [3.804, 10.355, 7.87], [10.004, 1.882, 11.911], [2.442, 7.147, 5.532], [4.506, 8.368, 6.231], [0.769, 9.697, 7.868], [0.193, 8.203, 5.769], [6.648, 1.535, 12.839], [6.839, 8.396, 10.018], [7.91, 7.113, 7.932], [4.909, 0.551, 8.82], [2.729, 5.832, 12.078], [7.689, 4.542, 8.503], [4.21, 1.862, 9.487], [3.37, 6.848, 8.065], [4.048, 8.251, 10.456], [8.902, 6.716, 10.36], [9.239, 0.448, 11.441], [2.699, 6.813, 24.061], [2.691, 2.811, 22.493], [2.699, 5.336, 22.677], [6.197, 1.559, 24.073], [8.888, 8.868, 18.57], [4.41, 10.736, 19.532], [4.449, 5.663, 24.493], [9.505, 9.451, 16.724], [3.766, 3.47, 18.363], [5.957, 5.314, 18.993], [7.946, 4.222, 22.967], [7.949, 0.411, 24.5], [2.695, 1.556, 24.073], [9.695, 10.59, 22.679], [8.245, 0.565, 17.293], [5.921, 9.619, 18.501], [4.105, 9.162, 20.691], [2.823, 1.447, 20.14], [5.312, 4.446, 17.277], [6.325, 3.495, 20.033], [9.698, 6.812, 24.064], [6.194, 8.06, 22.486], [2.697, 10.591, 22.672], [11.362, 0.854, 19.541], [4.446, 2.853, 24.447], [9.692, 2.813, 22.487], [9.278, 3.212, 15.351], [2.741, 3.605, 20.125], [7.95, 8.102, 24.441], [9.696, 1.561, 24.071], [6.198, 10.587, 22.684], [4.447, 4.221, 22.971], [11.435, 9.483, 20.625], [8.461, 6.73, 20.227], [2.867, 8.344, 18.337], [9.419, 1.276, 19.591], [7.947, 9.474, 22.969], [11.446, 9.477, 22.957], [2.843, 2.38, 16.864], [2.31, 9.559, 16.759], [6.578, 5.53, 16.096], [6.198, 6.807, 24.068], [4.441, 8.105, 24.438], [11.44, 2.857, 24.449], [9.693, 8.062, 22.478], [2.502, 7.676, 20.245], [7.95, 8.364, 15.936], [11.448, 5.668, 24.491], [6.196, 5.336, 22.678], [6.063, 1.368, 19.872], [11.448, 8.108, 24.428], [7.631, 0.085, 19.183], [6.194, 2.809, 22.488], [4.446, 9.473, 22.963], [11.175, 0.0, 17.786], [4.546, 3.96, 20.887], [2.84, 5.821, 19.662], [8.003, 9.556, 20.873], [9.576, 8.347, 20.378], [11.448, 0.413, 24.489], [7.947, 5.661, 24.492], [9.904, 5.041, 18.267], [3.973, 5.903, 16.678], [9.794, 5.24, 20.239], [4.442, 0.411, 24.492], [11.066, 6.928, 20.174], [9.697, 5.34, 22.676], [2.699, 8.062, 22.475], [7.944, 2.854, 24.442], [11.445, 4.224, 22.972], [8.083, 4.094, 20.708], [1.702, 3.729, 15.92], [1.685, 5.962, 17.079], [7.909, 9.094, 13.784], [4.556, 3.014, 15.941], [7.821, 4.667, 14.469], [6.538, 0.552, 14.097], [9.671, 10.44, 14.963], [3.922, 8.912, 15.711], [6.852, 3.118, 18.022], [11.218, 8.242, 16.494], [4.32, 10.132, 13.848], [11.404, 4.134, 20.834], [7.032, 3.044, 13.139], [5.15, 1.561, 12.07], [1.257, 2.575, 18.432], [9.276, 2.786, 17.7], [3.405, 4.761, 14.649], [6.169, 1.22, 16.348], [10.018, 8.055, 8.914], [8.057, 6.421, 17.919], [3.552, 0.524, 17.705], [5.335, 7.859, 16.993], [6.24, 6.819, 20.687], [10.841, 1.775, 14.51], [2.153, 0.835, 15.52]]}, "run_times": ["melt and quench of 2 cells with the learned potential PET-MAD, 64 runs (168 atoms): 3,001 to 10,819 s each on 4 vCPUs (AMD EPYC, Intel Xeon).", "r²SCAN relaxation, 126 runs (168 atoms): 140 to 1,086 s each on 16 vCPUs (AMD EPYC, Intel Xeon).", "HSE06 single point, 4 runs (168 atoms): 629 to 934 s each on 16 vCPUs (AMD EPYC, Intel Xeon)."]}